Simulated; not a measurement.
{"material": "amorphous Zr₈₁Ba₁₉ oxide", "family": "optical oxide films and glasses", "design": {"base": "Zr", "second": "Ba", "second_percent": 19, "third": null, "third_percent": 0, "fourth": null, "fourth_percent": 0}, "nominal_atomic_percent": {"Ba": 6.76, "O": 64.41, "Zr": 28.83}, "method": "One cell of this glass, which learned potentials quenched from the melt and DFT then relaxed. One cell's values scatter about the glass's. Springs kept the hot anions from pairing. So fast a quench leaves more disorder than a real glass has, and the composition may really crystallise or unmix. VASP then calculated the cells in r²SCAN+rVV10 at one k-point, without spin. A learned potential proposes how the ions follow a strain or a field, and directions in which it slides are pinned. That can leave one cell's modulus a fifth too high. The moduli are Voigt's averages, an upper bound. Neighbours are counted within 1.32 times the cation's usual distance to its three nearest anions, and their means are over the cations. The mean bond length averages each kind of bond's median. The formation energy is from the elements' crystals and molecules, with no correction. The electrons' responses are plain r²SCAN's. The spectrum is of independent electrons on a finer mesh, with the empty bands raised by HSE06's shift. Tauc's line is fitted where α is 30,000 to 200,000 per cm, and no gap is given where it ends well below the cells' lowest transitions. The index is at 633 nm, from ε∞ in a finite field, with that spectrum's dispersion.", "check_against_measurements": {"summary": "Against measurements on dense films and bulk glasses of oxides and oxynitrides, this method's mean error, and its root-mean-square error in a change, were: density 1% low and 5% (45 cases); Young's modulus 18% low and 21% (29 cases); index 1% high and 3% (34 cases); dielectric constant κ 3% low and 37% (76 cases); Tauc gap 13% low and 23% (31 cases, and 1 with no value). Over amorphous materials of all sorts, they were 1% high and 2% for 50 bond lengths, and 1% high and 13% for 53 coordination numbers. No formation energy or thermal conductivity was compared.", "properties": {"density": {"bar": "met", "least_change_taken_as_resolved": "12%"}, "Young's modulus": {"bar": "missed, with an error in a change of 21% (23% among films), against a bar of 11% and 64% for predicting no change", "least_change_taken_as_resolved": "26%"}, "refractive index": {"bar": "missed, with an error in a change of 4.1% among films, against a bar of 3.5% and 19% for predicting no change", "least_change_taken_as_resolved": "7%"}, "dielectric constant κ": {"bar": "missed, with an error in a change of 37% (45% among films), against a bar of 15% and 90% for predicting no change", "least_change_taken_as_resolved": "57%"}, "Tauc gap": {"bar": "missed, with an error in a change of 23%, against a bar of 9% and 39% for predicting no change", "least_change_taken_as_resolved": "26%"}, "mean bond length": {"bar": "missed, with an error in a change of 2.7% among films, against a bar of 2% and 22% for predicting no change", "least_change_taken_as_resolved": "4%"}, "mean coordination number": {"bar": "missed, with an error in a change of 13% (15% among films), against a bar of 10% and 69% for predicting no change", "least_change_taken_as_resolved": "17%"}}}, "known_limit": "In the comparison with measurements, five of nine films with much La or Zr had a calculated κ of 1.6 to 1.8 times the measured one, though two of LaLuO₃ had a third too little. So a rise in κ that comes from adding either may not be real.", "atoms_in_the_cell": {"Ba": 7, "O": 65, "Zr": 29}, "density_g_per_cm3": 5.039, "mean_coordination": 6.333, "mean_bond_length_angstrom": 2.268, "formation_energy_ev_per_atom": -3.591, "failures": ["It gave no elastic constants. They came out unstable, which this method's noise can cause."], "structure_from_the_learned_potential": {"cubic_cell_side_angstrom": 11.514, "positions_angstrom": {"Ba": [[9.995, 4.118, 1.064], [3.49, 1.754, 4.621], [4.701, 9.988, 7.75], [9.912, 7.778, 10.483], [9.847, 3.915, 7.917], [9.906, 1.742, 4.69], [8.766, 11.089, 8.426]], "O": [[11.168, 0.474, 8.651], [10.122, 9.9, 5.199], [2.193, 11.319, 3.38], [11.214, 0.012, 3.077], [2.119, 7.549, 1.537], [4.831, 11.339, 3.374], [4.632, 7.85, 2.951], [7.536, 3.695, 10.948], [1.457, 5.386, 9.337], [3.352, 1.59, 1.803], [4.49, 0.131, 10.087], [6.829, 9.494, 3.991], [1.748, 8.952, 3.947], [0.934, 0.63, 5.781], [1.757, 6.425, 3.724], [3.047, 4.307, 2.841], [10.519, 7.476, 4.362], [3.602, 5.59, 0.553], [11.101, 5.255, 3.093], [8.897, 8.604, 7.525], [5.384, 6.004, 9.959], [8.362, 5.251, 2.997], [0.887, 9.194, 6.373], [0.741, 9.527, 10.335], [4.909, 2.258, 11.397], [0.401, 9.37, 1.453], [3.935, 9.799, 1.164], [8.409, 3.882, 5.204], [3.649, 5.204, 7.884], [11.217, 4.176, 5.463], [6.047, 7.887, 6.754], [0.932, 3.142, 7.935], [8.038, 2.524, 2.394], [2.794, 7.95, 10.199], [3.439, 1.552, 7.497], [9.66, 8.546, 2.121], [3.353, 3.76, 10.228], [4.117, 9.2, 5.174], [7.148, 1.216, 4.72], [11.096, 6.519, 0.748], [1.839, 1.527, 9.805], [11.318, 7.871, 8.41], [6.539, 5.143, 7.283], [8.699, 10.842, 2.81], [9.613, 6.186, 6.584], [8.194, 6.054, 9.075], [0.897, 2.527, 3.366], [11.193, 0.863, 0.666], [1.52, 3.1, 0.665], [9.853, 10.512, 10.994], [6.418, 0.239, 7.409], [2.088, 11.303, 0.307], [2.118, 10.716, 8.323], [5.997, 5.631, 4.454], [5.892, 2.872, 8.574], [3.95, 6.551, 5.215], [8.684, 1.82, 7.176], [0.926, 6.506, 6.35], [7.943, 7.344, 4.969], [3.011, 7.952, 7.486], [6.342, 0.493, 1.242], [5.598, 3.656, 2.048], [5.529, 3.206, 5.411], [10.744, 3.554, 10.258], [2.674, 4.142, 5.637]], "Zr": [[3.4, 5.964, 9.962], [4.187, 1.996, 9.32], [7.762, 6.94, 7.204], [0.115, 7.364, 2.371], [1.277, 1.133, 1.963], [7.015, 3.983, 3.737], [2.136, 9.14, 0.296], [1.558, 8.806, 8.516], [3.542, 3.516, 0.945], [5.796, 7.745, 4.746], [6.82, 11.48, 3.253], [3.632, 9.763, 3.284], [0.625, 10.539, 4.628], [10.213, 10.536, 1.463], [1.127, 3.449, 10.147], [6.739, 2.544, 0.869], [4.808, 4.945, 6.133], [6.805, 1.954, 6.691], [6.681, 4.731, 9.371], [9.653, 5.485, 4.576], [1.713, 4.905, 7.278], [10.647, 8.028, 6.518], [0.38, 11.51, 10.457], [4.326, 0.227, 0.578], [3.402, 6.318, 2.492], [8.859, 8.915, 3.924], [1.44, 1.027, 7.702], [1.186, 4.396, 4.071], [2.375, 7.762, 5.54]]}}, "structure_relaxed_by_dft": {"cubic_cell_side_angstrom": 11.526, "positions_angstrom": {"Ba": [[10.015, 4.08, 1.06], [3.481, 1.797, 4.623], [4.71, 9.979, 7.733], [9.929, 7.789, 10.493], [9.9, 3.907, 7.884], [9.897, 1.747, 4.652], [8.807, 11.1, 8.4]], "O": [[11.203, 0.516, 8.683], [10.126, 9.909, 5.227], [2.189, 11.357, 3.424], [11.234, 11.525, 3.076], [2.116, 7.55, 1.54], [4.835, 11.358, 3.507], [4.622, 7.888, 2.97], [7.529, 3.647, 10.944], [1.494, 5.421, 9.372], [3.351, 1.599, 1.821], [4.486, 0.138, 10.073], [6.839, 9.492, 4.005], [1.726, 8.966, 3.94], [0.91, 0.639, 5.805], [1.763, 6.448, 3.75], [3.018, 4.325, 2.838], [10.525, 7.486, 4.374], [3.633, 5.61, 0.57], [11.115, 5.281, 3.085], [8.914, 8.584, 7.54], [5.438, 6.034, 9.978], [8.363, 5.242, 2.966], [0.897, 9.186, 6.383], [0.754, 9.545, 10.334], [4.89, 2.249, 11.405], [0.399, 9.384, 1.429], [3.913, 9.836, 1.204], [8.382, 3.903, 5.196], [3.708, 5.178, 7.919], [11.156, 4.147, 5.423], [6.055, 7.886, 6.753], [0.982, 3.175, 7.946], [8.02, 2.502, 2.39], [2.821, 7.976, 10.228], [3.457, 1.566, 7.482], [9.695, 8.556, 2.138], [3.374, 3.791, 10.253], [4.072, 9.188, 5.21], [7.178, 1.202, 4.735], [11.095, 6.519, 0.746], [1.885, 1.54, 9.807], [11.351, 7.851, 8.422], [6.55, 5.147, 7.277], [8.699, 10.839, 2.815], [9.616, 6.18, 6.576], [8.229, 6.017, 9.065], [0.885, 2.558, 3.365], [11.194, 0.9, 0.685], [1.519, 3.099, 0.653], [9.908, 10.554, 11.003], [6.432, 0.233, 7.417], [2.077, 11.338, 0.304], [2.137, 10.722, 8.285], [5.979, 5.635, 4.413], [5.899, 2.873, 8.555], [3.958, 6.56, 5.226], [8.701, 1.83, 7.163], [0.908, 6.473, 6.327], [7.944, 7.32, 4.958], [2.988, 7.875, 7.513], [6.282, 0.466, 1.268], [5.583, 3.644, 2.037], [5.54, 3.214, 5.392], [10.776, 3.574, 10.252], [2.677, 4.179, 5.653]], "Zr": [[3.456, 5.988, 10.003], [4.191, 2.014, 9.314], [7.776, 6.924, 7.201], [0.106, 7.372, 2.373], [1.272, 1.157, 1.979], [6.998, 3.987, 3.718], [2.138, 9.145, 0.304], [1.572, 8.809, 8.532], [3.544, 3.528, 0.955], [5.802, 7.745, 4.744], [6.817, 11.479, 3.268], [3.622, 9.805, 3.321], [0.618, 10.552, 4.659], [10.23, 10.556, 1.481], [1.151, 3.469, 10.154], [6.727, 2.511, 0.862], [4.811, 4.949, 6.131], [6.813, 1.952, 6.684], [6.703, 4.72, 9.368], [9.631, 5.491, 4.554], [1.767, 4.95, 7.334], [10.667, 8.004, 6.535], [0.368, 0.007, 10.492], [4.282, 0.238, 0.547], [3.416, 6.333, 2.514], [8.874, 8.922, 3.939], [1.463, 1.035, 7.717], [1.162, 4.429, 4.106], [2.363, 7.762, 5.531]]}}, "run_times": ["melt and quench on the learned potential PET-MAD-S 1.6 (with VASP's single points, to correct its pressure), 6 runs (99 to 101 atoms): 7,111 to 7,963 s each on 4 vCPUs (AMD EPYC).", "r²SCAN+rVV10 relaxation in VASP, 6 runs (99 to 101 atoms): 532 to 813 s each on 16 vCPUs (AMD EPYC, Intel Xeon).", "r²SCAN response to a field in VASP, 4 runs (99 to 101 atoms): 1,458 to 3,001 s each on 16 vCPUs (AMD EPYC, Intel Xeon).", "r²SCAN+rVV10 force constants in VASP, 4 runs (99 to 101 atoms): 528 to 794 s each on 16 vCPUs (AMD EPYC, Intel Xeon).", "r²SCAN+rVV10 elastic constants in VASP, 5 runs (99 to 101 atoms): 745 to 1,268 s each on 16 vCPUs (AMD EPYC, Intel Xeon).", "HSE06 levels in VASP, 4 runs (99 to 101 atoms): 274 to 446 s each on 16 vCPUs (AMD EPYC).", "r²SCAN optical spectrum in VASP, 4 runs (99 to 101 atoms): 796 to 1,240 s each on 16 vCPUs (AMD EPYC, Intel Xeon).", "r²SCAN+rVV10 elastic constants in VASP, with no result: 1,467 s on 16 vCPUs (AMD EPYC)."]}